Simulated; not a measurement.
{"formula": "NiPd2", "space_group": "C2/m", "property": "magnetic ground state among collinear orders", "method": {"name": "r²SCAN", "program": "dft", "known_error": "On metals of V to Ni other than oxides and halides in our tests, it told rightly whether a magnet has a net moment or is an antiferromagnet in 82 of 96, made strong magnets' net moments 14% too large on average, and gave moments to 13 of 22 that have no magnetic order. Its competing phases and elements may have used any of our builds. Put on one zero, their energies agreed within 0.13 meV per atom in nine of ten, but about one magnetic run in fifty ended in another state."}, "notes": ["The moments are spins alone, and a site's is that within a sphere whose radius is about 0.4 of its atom's shortest bond.", "A label such as Pd1 counts that element's sites, in the structure's order.", "Moments that are too large can reverse the polarisation's sign, as they do in iron.", "In our tests r²SCAN made most magnetic metals' net moments too large, a few by over half. A weak moment can be several times too large, and even a large one may not be real."], "caution": "Some of these results are doubtful; see the notes after them.", "values": {"magnetic_order": "ferromagnetic", "kind_of_order_is_decided_in_this_method": true, "net_moment_μB_per_formula_unit": 1.59, "magnetisation_T": 0.45, "site_moments_μB": {"Ni": 1.15, "Pd1": 0.27, "Pd2": 0.26}, "spin_polarisation_at_fermi_level_percent": -61, "list_of_orders": [{"order": "parallel spins", "energy_meV_per_magnetic_atom": 0}, {"order": "spins opposed in none of the Ni–Ni pairs at 2.66 Å, none at 2.87 Å and all at 5.81 Å", "energy_meV_per_magnetic_atom": 4.4}, {"order": "spins opposed in none of the Ni–Ni pairs at 2.66 Å, all at 2.87 Å and none at 5.81 Å", "energy_meV_per_magnetic_atom": 30}, {"order": "spins opposed in all of the Ni–Ni pairs at 2.66 Å, none at 2.87 Å and all at 5.81 Å", "energy_meV_per_magnetic_atom": 49}]}, "structure": {"cell": {"a": 10.222, "b": 2.722, "c": 6.225, "beta": 106.81}, "sites": [["Ni", "4i", 0.1442, 0, 0.028], ["Pd", "4i", 0.195, 0, 0.6495], ["Pd", "4i", 0.4753, 0, 0.7199]], "relaxed_in": "r²SCAN", "starting_structure": "a calculated one from the Alexandria database"}, "ground_state": {"method": "r²SCAN", "program": "dft", "energy_above_hull_meV_per_atom": 30}, "notes_on_the_results": {"notes": ["By their coarse meshes of k-points, the list's energies can be several meV off.", "The polarisation is averaged over about 0.1 eV, and is negative since it favours the minority spin.", "Another structure of this formula, one from Alexandria in space group I4/mmm, lies 26 meV per atom below the crystal.", "This is the lowest state found from 14 collinear starts. The list's distances and energies, per Ni, are from rougher runs with fewer k-points, on the structure relaxed from parallel spins. With the two compared states relaxed and with the full k-points, the best other state lies 4.2 meV per Ni higher. The list leaves out further states, from +54 up."]}}